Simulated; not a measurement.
{"property": "XPS core-level shifts at a defect", "host": "zinc-blende GaP", "formula": "GaP", "space_group": "F-43m", "defect": "N on a site of P next to a vacancy of P", "symbol": "N_P–v_P(-1)", "charge": -1, "series": ["Core-level shifts of N in zinc-blende GaP", "Core-level shifts of the host's atoms around a guest on a site of P next to a vacancy of P in zinc-blende GaP"], "method": "Every value is calculated by DFT, and not measured, in the plane-wave PAW program VASP 6.6.1. The cell has 216 sites, on a lattice from r²SCAN in our DFT code, with one mean-value k-point, a cutoff of 410 eV, a finer grid for the density than usual and the PAW files Ga_GW, N and P_GW. The Ga that gets a hole has Ga_d_GW instead, whose d shell is in the valence, both with the hole and without, but not in the relaxation or the table of atoms. The start is the lowest state of this charge in an earlier search of many sites, shapes and spins, in r²SCAN and HSE06. Its relaxation is in the meta-GGA r²SCAN, as a closed shell. That state's bonds, charges and core levels are used to choose at most three atoms, within 5.5 Å of the defect. On that structure, r²SCAN, the screened hybrid HSE06 and the GGA PBEsol give each one's binding energy as the difference of two total energies (ΔSCF), without and with a whole core hole. Its electron leaves the cell, the valence electrons relax, and the atoms and the other core electrons are held. The hole has no spin, and there is no spin–orbit coupling. Such an energy holds a constant of the PAW file, so only its shift is given, from a reference in the same supercell. Our own code aligns each cell with the perfect one by its far atoms' core levels, and takes out the potential of a charged defect's images, as Kumagai and Oba's point charges (Phys. Rev. B 89, 195205) in the crystal's calculated static permittivity. Bader charges are from critic2, with the smooth valence density summed in the whole density's basins, so they can differ from all-electron ones. The warm-ups start from neutral atoms' density, which in a charged cell draws a harmless warning from VASP's mixer (BRMIX).", "definitions": "A positive shift is to a higher binding energy. It's that between two peaks of one sample, with one Fermi level, in the limit of few defects. A defect that moves the Fermi level also moves all the peaks together, which isn't counted. A charged defect's own potential is counted, with no screening by free carriers or by a nearby defect of the other sign. The initial-state part is from the Kohn–Sham core level in the ground state, and the screening part is the rest, which is negative where the electrons screen the hole better than at the reference. The final state is the one that an SCF with a closed shell reached, and there are no satellites, widths or intensities. Few atoms lie beside a dilute defect, so a shift doesn't show that its peak could be seen. A small v is a vacancy.", "lab_check": "This method missed its lab check, whose mark was a mean miss of 25%. On 36 shifts of a host's atom with one or two known bonds changed, r²SCAN's mean miss was 0.63 eV, or 56% of the measured shifts' mean size (59% in HSE06 and 52% in PBEsol). Of the 34 that were measured at 0.3 eV or more, it gave 33 the right sign and 1 almost no shift, but it gave the smaller shift of Si–H in silicon the wrong sign. All are lines of O, C, Si, Ge or As, so no metal's line was checked, and none was measured at a lone defect in a bulk crystal. They are of the same bond at a surface, at an interface or in a film, where its strain, screening and charge differ. Our shift was too large in 13 of the 14 where our defect was charged (mostly O–H), and too small in 15 of the 22 where it was neutral. On 6 shifts between two forms of a guest, mostly in heavily doped or implanted samples, r²SCAN's mean miss was 2.55 eV (89%), with every sign right. Most of that miss is from two shifts in SiO₂ between forms of opposite charge, which it made about 2.5 times too large.", "known_error": "In our tests in r²SCAN, a cell about twice as large moved 35 shifts at 16 charged defects by a mean 0.02 eV (1.5% of their mean size) and at most 0.08, and 12 shifts at 6 neutral ones by a mean 0.04 eV (6%) and at most 0.15, at a deep defect in silicon. A cutoff of 600 eV with harder PAW files for the light elements moved 20 shifts by a mean 0.01 eV (0.7%). Like atoms' core levels in the perfect cells differ by up to 0.04 eV, and mostly by under 0.01, so a shift of under 0.1 eV means little. Searching 61 defects again, with three times the random moves, found a lower state at 7 of their 183 stable charges (4%).", "notes": ["With one k-point, atoms that should be alike beside a deep defect in silicon can differ in their places and shifts, and the most shifted of them is the one given. This host has shown the same error.", "In our tests on a few gas molecules, the frozen core of this PAW file for P made P 2p shifts about 8% larger than all-electron ΔSCF's in PySCF."], "lines": [{"line": "N 1s", "atom": "N1", "which": "the defect's own N", "neighbours_in_r²SCAN": "4 Ga at 2.02 to 2.08 Å", "Bader_charge_in_r²SCAN_e": -1.36, "against": "the line of N_P(0) in the same crystal", "shift_eV": {"r²SCAN": -0.53, "HSE06": -0.53, "PBEsol": -0.51}, "agreement_between_methods": "The three methods agree on the sign. They span 0.02 eV, or 4% of their mean size.", "parts_in_r²SCAN_eV": {"initial_state": -0.47, "screening": -0.06}, "alignment_and_images_included_in_r²SCAN_eV": -0.25, "reference_sites_in_r²SCAN": [{"neighbours": "4 Ga at 2.05 to 2.06 Å", "Bader_charge_e": -1.36}]}, {"line": "Ga 2p", "atom": "Ga8", "which": "the Ga whose bonds the defect changes most, or one of several such, which is on or near a site of its own, 2.1 Å from the nearest part of the defect", "neighbours_in_r²SCAN": "1 N at 2.08 Å, 2 P at 2.44 to 2.60 Å and 1 Ga at 2.84 Å", "Bader_charge_in_r²SCAN_e": 0.69, "against": "the line of Ga in the perfect crystal", "shift_eV": {"r²SCAN": -0.46, "HSE06": -0.42, "PBEsol": -0.45}, "agreement_between_methods": "The three methods agree on the sign. They span 0.04 eV, or 9% of their mean size.", "parts_in_r²SCAN_eV": {"initial_state": -0.4, "screening": -0.06}, "alignment_and_images_included_in_r²SCAN_eV": -0.29, "reference_sites_in_r²SCAN": [{"neighbours": "4 P at 2.36 Å", "Bader_charge_e": 0.8}]}, {"line": "P 2p", "atom": "P17", "which": "of the P at and around the defect, the one with the largest initial-state shift, which is on or near a site of its own, 3.8 Å from the nearest part of the defect", "neighbours_in_r²SCAN": "4 Ga at 2.34 to 2.44 Å", "Bader_charge_in_r²SCAN_e": -0.81, "against": "the line of P in the perfect crystal", "shift_eV": {"r²SCAN": -0.49, "HSE06": -0.49, "PBEsol": -0.46}, "agreement_between_methods": "The three methods agree on the sign. They span 0.03 eV, or 6% of their mean size.", "parts_in_r²SCAN_eV": {"initial_state": -0.41, "screening": -0.08}, "alignment_and_images_included_in_r²SCAN_eV": -0.28, "reference_sites_in_r²SCAN": [{"neighbours": "4 Ga at 2.36 Å", "Bader_charge_e": -0.8}]}], "structure_in_r²SCAN": {"shape": "One N lies on a 4-fold site of P, with 4 Ga at 2.02 to 2.08 Å. A 4-fold site of P is empty, 3.92 Å from the N. Of the host's other atoms, these have drawn together: Ga–Ga from 3.86 to 2.79 Å and Ga–Ga from 3.86 to 2.84 Å.", "largest_force_eV_per_Å": 0.03, "triplet_above_the_closed_shell_at_this_structure_and_k_point_eV": 1.21, "references": {"N_P(0)": "One N lies on a 4-fold site of P, with 4 Ga at 2.05 to 2.06 Å."}, "primitive_cell_Å": ["2.7260 -2.7260 0.0000", "-2.7260 0.0000 -2.7260", "2.7260 2.7260 0.0000"], "supercell_matrix": [[-3, -6, -3], [-3, 0, 3], [-3, 0, -3]], "nearest_image_Å": 16.4}, "run_times": ["r²SCAN relaxation in VASP, with core levels and a triplet's single point, 2 runs (215 to 216 atoms): 1,412 to 1,838 s each on 16 vCPUs (AMD EPYC).", "r²SCAN relaxation of the perfect cell in VASP, with core levels (216 atoms): 505 s on 16 vCPUs (AMD EPYC).", "r²SCAN single point in VASP, and its Bader charges in critic2, 3 runs (215 to 216 atoms): 823 to 1,510 s each on 16 vCPUs (AMD EPYC).", "r²SCAN single points without a core hole and with each, in VASP, from a semilocal warm-up, 5 runs (215 to 216 atoms): 904 to 1,886 s each on 16 vCPUs (AMD EPYC, Intel Xeon).", "HSE06 single point without a core hole, in VASP, from a semilocal warm-up, 5 runs (215 to 216 atoms): 1,713 to 2,453 s each on 16 vCPUs (AMD EPYC).", "HSE06 single point with a core hole, in VASP, from a semilocal warm-up, 6 runs (215 to 216 atoms): 1,323 to 3,007 s each on 16 vCPUs (AMD EPYC, Intel Xeon).", "PBEsol single points without a core hole and with each, in VASP, from a semilocal warm-up, 5 runs (215 to 216 atoms): 366 to 1,039 s each on 16 vCPUs (AMD EPYC).", "PBEsol single point without a core hole, in VASP, from a semilocal warm-up (216 atoms): 176 s on 16 vCPUs (Intel Xeon)."]}